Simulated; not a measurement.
{"formula": "YTaO4", "space_group": "C2/c", "property": "Seebeck coefficient against doping and temperature", "of": {"carriers": "electrons"}, "method": {"name": "Boltzmann equation at a constant relaxation time, on r²SCAN's bands with spin–orbit coupling", "program": "The DFT code and BoltzTraP2 26.3.1"}, "notes": ["BoltzTraP2 interpolated the bands from 311 k-points that symmetry leaves distinct, and misses further points near the edges by about 1 meV.", "Each mass is that of one parabolic band with as many electrons and the same conductivity or Seebeck coefficient.", "The values without an axis are for grains of all orientations side by side. In so low a symmetry the axes are the conductivity's principal ones, which are found anew at each doping and temperature.", "While one sign of carrier conducts, the coefficient depends on how the relaxation time changes with energy, and not on its length. The second set of values has scattering in proportion to the density of states, which in doped crystals missed measurements by more, nearly always falling short, and sometimes had the wrong sign.", "Doping only moves the Fermi level in the static crystal's bands, which is crude at 10²¹ per cm³. Phonon drag and polarons are left out, and whether the crystal can be so doped or so heated isn't calculated.", "The remaining notes are on the crystal's structure and ground state.", "In a wide-gap oxide of Ti, V, Nb, Ta, Mo or W, the gap in r²SCAN is typically 0 to 15% below the measured edge of absorption, by our tests."], "caution": "Some of these results are doubtful; see the notes after them.", "values": {"net_doping_per_cm3": [1e+18, 1e+19, 1e+20, 1e+21], "seebeck_coefficient_microvolt_per_K": {"300 K": [-648, -450, -256, -92], "600 K": [-735, -537, -340, -154], "900 K": [-780, -582, -384, -191]}, "seebeck_coefficient_with_scattering_by_density_of_states_microvolt_per_K": {"300 K": [-590, -392, -202, -46], "600 K": [-676, -477, -281, -97], "900 K": [-725, -526, -329, -136]}, "seebeck_coefficient_by_axis_microvolt_per_K": {"best conducting": {"300 K": [-647, -449, -254, -89], "600 K": [-734, -536, -338, -154], "900 K": [-782, -584, -386, -194]}, "second": {"300 K": [-649, -451, -258, -97], "600 K": [-740, -541, -344, -159], "900 K": [-784, -586, -388, -194]}, "third": {"300 K": [-649, -451, -257, -92], "600 K": [-731, -533, -336, -147], "900 K": [-771, -573, -375, -180]}}, "conductivity_over_relaxation_time_1e18_per_ohm_m_s": {"300 K": [0.018, 0.18, 1.8, 15], "600 K": [0.015, 0.15, 1.4, 13], "900 K": [0.011, 0.11, 1.1, 9.9]}, "conductivity_over_relaxation_time_by_axis_1e18_per_ohm_m_s": {"best conducting": {"300 K": [0.026, 0.26, 2.6, 22], "600 K": [0.021, 0.21, 2.0, 18], "900 K": [0.016, 0.16, 1.6, 14]}, "second": {"300 K": [0.016, 0.15, 1.5, 14], "600 K": [0.013, 0.13, 1.3, 12], "900 K": [0.01, 0.1, 1.0, 9.1]}, "third": {"300 K": [0.012, 0.12, 1.2, 11], "600 K": [0.0099, 0.099, 0.98, 8.6], "900 K": [0.0074, 0.074, 0.73, 6.5]}}, "fermi_level_above_the_conduction_band_bottom_eV": {"300 K": [-0.13, -0.07, 0.0, 0.1], "600 K": [-0.32, -0.2, -0.08, 0.06], "900 K": [-0.54, -0.36, -0.18, 0.02]}, "conductivity_mass_in_electron_masses": {"300 K": [1.6, 1.6, 1.6, 1.8], "600 K": [1.9, 1.9, 2.0, 2.2], "900 K": [2.5, 2.5, 2.5, 2.8]}, "seebeck_mass_in_electron_masses": {"300 K": [3.3, 3.3, 3.3, 3.3], "600 K": [3.2, 3.2, 3.2, 3.2], "900 K": [3.1, 3.1, 3.1, 3.0]}, "highest_power_factor_over_relaxation_time_1e10_W_per_m_K2_s": {"300 K": 15, "600 K": 30, "900 K": 36}, "doping_at_that_power_factor_per_cm3": {"300 K": 4e+20, "600 K": 8e+20, "900 K": 1e+21}, "seebeck_coefficient_at_that_power_factor_microvolt_per_K": {"300 K": -152, "600 K": -168, "900 K": -191}, "gap_of_these_bands_eV": 4.64}, "structure": {"cell": {"a": 6.99, "b": 10.966, "c": 5.06, "beta": 130.65}, "sites": [["Y", "4e", 0, 0.1314, 0.25], ["Ta", "4e", 0, 0.6018, 0.25], ["O", "8f", 0.1575, 0.2903, 0.6607], ["O", "8f", 0.2426, 0.4686, 0.2118]], "relaxed_in": "r²SCAN", "starting_structure": "a calculated one from the Materials Project"}, "ground_state": {"method": "r²SCAN", "program": "dft", "energy_above_hull_meV_per_atom": 0, "magnetic_order": "none"}, "notes_on_the_results": {"notes": ["The bands have a gap of 4.64 eV, against a gap of 4.65 eV without spin–orbit coupling.", "Within 0.3 eV of their bottom, the conduction bands have minima at a point near k = (0.1, 0, 0.36) (2 valleys) and at the zone-boundary point k = (0, 1, 0) (one valley, 0.01 eV higher). Here k is in the reciprocal axes of the conventional cell. Valleys with a barrier of under 15 meV between them count as one.", "The highest power factor is sought among the dopings of 10¹⁷ to 10²¹ per cm³ that give the coefficient the carriers' own sign, and leave the Fermi level within 0.5 eV of the gap. At 900 K it is still rising at one of those limits."], "on_the_method": {"known_error": "In our only tests with gaps over 1 eV in r²SCAN, on three oxides and TiCoSb, whose gaps reach 2.2 eV, it fell short of all 14 measured coefficients, typically by a third."}}, "run_times": {"this_property": ["r²SCAN+SOC single point with band energies, 3 runs (12 atoms, 75 k-points): from 21 s (bands at 88 k-points) to 32 s (bands at 230 k-points) on 16 vCPUs (AMD EPYC), summing to 74 s.", "BoltzTraP2, band interpolation and Boltzmann transport (12 atoms, 12 bands, 311 irreducible k-points): 8 s on 4 vCPUs (AMD EPYC).", "BoltzTraP2, band interpolation and search for valleys (12 atoms, 12 bands, 311 irreducible k-points): 5 s on 4 vCPUs (AMD EPYC).", "Together these used 21 vCPU-minutes."]}}